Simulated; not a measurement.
{"material": "amorphous SiO₂/largely crystalline HfO₂ with an oxide layer of Li", "family": "dipole layers between amorphous silica and largely crystalline hafnia", "design": {"dopant": "Li", "codopant": null, "share": 50}, "added_cations_1e14_per_cm2": {"Li": 7.26}, "method": "Learned potentials made this structure. NEP89 quenched the two films, and PET-MAD relaxed them, and then, with every mass set to 25 u, melted the middle of the stack at 5000 K, held it at 3200 K for 4.5 ps, cooled it to 1400 K in 9 ps and then to 100 K, and relaxed it. r²SCAN at 500 eV (PAW, Γ point, dipole correction) then relaxed it for up to 12 steps, towards 0.12 eV/Å. Atoms tagged 0 stayed where the potentials put them, and those tagged 2 moved as one body. The undoped stacks' and crystalline oxides' values were calculated beforehand in the DFT code, with the same PAW files. A threshold shift is the vacuum step of a blank, which is the same stack with a layer of HfO₂, less this stack's.", "check_against_measurements": "This method missed its check: for six elements, differences between mean shifts were 0.32 V off, where 0.25 was allowed and predicting no change gives 0.44. That supports a large change's direction, and not its size. The other quantities are unchecked. No measured shift was compared for Li.", "limits": "There is no silicon channel, gate metal or fixed charge, and the layer was put at the interface by hand. The potentials have no explicit long-range electrostatics. PET-MAD's energies favour large dipoles more than r²SCAN's do, so it probably exaggerates differences between layers. The slab's free faces can set its gap. The melt's height is fixed by an assumed volume for each oxide, which the added thickness mostly repeats.", "note": "This is one small glass. Its step scatters from glass to glass by 0.6 to 1.2 V, depending on the layer, so only the mean of many is a prediction. A state's shares are as the DFT code divides it among the atoms, and another division would give other shares.", "zero_of_the_shifts": "The blank only adds HfO₂ to HfO₂, which should shift nothing, yet its vacuum step lies 0.26 ± 0.05 V from that of the stack with no layer, for an unknown cause. So the zero of these shifts is unsure by about that much, and those from the blank were mostly more negative than the measured ones.", "threshold_shift_of_all_cells_V": {"mean": -0.852, "standard_error": 0.079, "cells": 126, "mean_from_the_stack_with_no_layer": -0.586}, "r2SCAN": {"vacuum_step_hafnia_less_silica_eV": 0.259, "slab_gap_eV": 3.789, "highest_filled_state_shares": {"O": 0.95, "Si": 0.0, "Hf": 0.05, "Li": 0.0}, "lowest_empty_state_shares": {"O": 0.64, "Si": 0.28, "Hf": 0.04, "Li": 0.04}, "threshold_shift_V": -1.899, "largest_force_left_eV_per_angstrom": 0.055, "dopants": {"Li": {"effective_coordination_number": 3.01, "oxygen_bond_angstrom": 1.961, "share_of_its_oxygens_on_Si": 0.45, "share_of_its_oxygens_on_Hf": 0.68}}, "Si_O_Si_bridges": 43, "oxygens_on_one_Si": 10, "O_O_bonds": 0}, "HSE06_on_that_structure": {"vacuum_step_hafnia_less_silica_eV": 0.225, "slab_gap_eV": 4.785}, "structure_from_the_learned_potentials": {"cell_angstrom": [10.5, 10.5, 28.0], "elements": "O O Si O Si O Si O O O O Si O Si O O Si O O O O O O Si O O O O Si O O O Si Si Si O O Si O O Si O Si O O Si Si O O Si O Si Si O Si Si O O O O O O O O O O O Si O O Si Si O O Hf Hf O O O Hf Hf O O O O Hf Hf O Hf O Hf Hf O O O O O O O Hf Hf O O O O O O O O O Hf Hf O O O Hf Hf O O Hf O Hf O O O O Hf O Hf Hf O Hf Hf O O O O O Hf O Hf O O O Li O Li O Li Li Li O O Li Li Li", "tags": "000011001110110101010000001100001000010110110011101011110100011001001010111221221112122122212111212211112111122112121222212221112221122212121221111111111111", "positions_angstrom": [[2.664, 7.051, 7.707], [5.564, 3.476, 8.179], [6.219, 0.589, 7.208], [2.446, 10.055, 9.118], [4.315, 4.825, 12.485], [6.3, 0.716, 10.707], [6.163, 3.412, 6.678], [1.375, 8.033, 5.674], [8.064, 9.604, 11.385], [5.565, 8.626, 11.155], [0.577, 6.228, 12.108], [8.824, 4.387, 7.496], [4.132, 6.436, 12.338], [7.222, 4.645, 11.286], [7.292, 1.156, 8.321], [3.196, 4.022, 11.537], [5.41, 6.345, 6.185], [3.869, 7.224, 9.971], [6.736, 7.254, 5.875], [10.416, 10.291, 10.089], [0.376, 8.959, 7.926], [8.032, 5.595, 8.176], [9.531, 3.603, 8.736], [0.558, 3.048, 8.758], [3.46, 4.846, 8.757], [6.916, 9.828, 6.474], [0.918, 3.659, 12.923], [7.503, 3.231, 10.423], [0.179, 8.973, 6.327], [4.008, 6.889, 5.49], [3.392, 2.081, 8.779], [5.607, 4.732, 5.861], [1.896, 3.06, 11.767], [7.649, 8.38, 6.666], [3.836, 6.4, 8.634], [9.908, 4.815, 6.356], [5.872, 1.86, 6.212], [9.244, 9.784, 12.526], [5.21, 6.528, 7.783], [1.204, 7.979, 10.17], [6.98, 9.413, 14.397], [7.77, 8.082, 8.276], [4.146, 7.841, 11.444], [9.29, 7.092, 10.192], [9.162, 8.438, 6.028], [3.307, 0.58, 8.156], [7.991, 6.754, 9.29], [9.863, 0.746, 12.755], [1.974, 1.55, 12.362], [0.934, 4.253, 6.25], [3.911, 4.466, 13.979], [4.21, 3.451, 9.042], [6.495, 2.078, 9.856], [4.82, 9.054, 16.764], [0.988, 9.376, 9.355], [6.453, 9.887, 11.595], [0.987, 2.714, 5.628], [5.067, 2.816, 10.294], [1.383, 4.032, 7.779], [1.86, 5.415, 5.617], [4.829, 0.07, 7.904], [1.083, 2.946, 10.304], [8.568, 9.299, 13.939], [2.594, 0.757, 6.701], [7.766, 3.491, 6.697], [6.178, 10.121, 13.159], [0.278, 0.039, 5.821], [2.464, 6.873, 6.087], [3.062, 8.684, 12.223], [0.528, 1.597, 8.01], [0.066, 7.425, 11.159], [1.073, 1.298, 6.48], [1.934, 4.699, 17.493], [9.044, 6.38, 14.748], [8.922, 8.582, 18.385], [2.42, 8.708, 22.089], [0.95, 8.711, 20.695], [2.058, 2.582, 15.315], [8.92, 8.719, 20.488], [2.422, 1.706, 22.088], [0.601, 10.293, 16.817], [4.776, 7.024, 18.842], [10.143, 10.284, 18.657], [1.274, 10.459, 22.509], [10.327, 8.417, 16.632], [2.421, 5.204, 22.086], [10.338, 3.457, 20.973], [9.779, 4.645, 17.245], [7.675, 5.21, 22.073], [3.719, 6.957, 22.459], [5.084, 6.959, 20.983], [0.549, 6.249, 17.212], [3.718, 10.457, 22.464], [6.986, 10.476, 15.558], [4.709, 1.7, 16.678], [6.508, 7.89, 14.67], [8.921, 1.709, 20.491], [4.767, 10.431, 18.932], [0.953, 5.207, 20.69], [5.082, 10.458, 20.985], [7.344, 6.416, 15.707], [1.161, 5.731, 15.068], [7.494, 9.961, 18.342], [7.116, 4.384, 15.982], [3.666, 8.712, 20.503], [8.493, 4.873, 12.243], [2.37, 7.154, 17.824], [4.871, 3.729, 18.831], [7.368, 2.232, 17.512], [6.196, 8.71, 20.689], [5.085, 3.458, 20.982], [10.013, 5.093, 13.498], [7.812, 7.262, 17.322], [6.198, 1.707, 20.696], [6.98, 6.006, 10.356], [10.34, 6.959, 20.971], [3.652, 8.757, 18.295], [8.971, 6.962, 22.441], [6.528, 10.456, 22.507], [7.673, 8.71, 22.074], [8.924, 5.21, 20.488], [2.63, 4.419, 15.498], [1.274, 3.459, 22.509], [8.97, 10.461, 22.451], [3.67, 1.705, 20.502], [2.385, 10.338, 17.61], [0.529, 1.802, 14.216], [10.224, 7.004, 18.864], [7.676, 1.707, 22.079], [10.336, 10.461, 20.976], [3.718, 3.454, 22.458], [5.974, 0.079, 17.258], [8.865, 3.182, 16.42], [6.198, 5.21, 20.688], [6.529, 3.462, 22.504], [1.277, 6.956, 22.504], [4.383, 4.9, 16.579], [8.969, 3.46, 22.444], [5.687, 3.331, 17.099], [3.67, 5.204, 20.502], [3.613, 5.46, 18.413], [0.952, 1.71, 20.694], [6.53, 6.96, 22.502], [10.08, 1.494, 16.222], [2.357, 10.199, 12.95], [10.296, 8.576, 12.304], [8.361, 1.064, 18.806], [5.862, 4.489, 12.164], [8.676, 10.23, 9.419], [3.437, 1.27, 18.676], [9.833, 8.127, 14.785], [1.318, 0.029, 14.859], [9.539, 3.356, 14.532], [3.098, 0.983, 15.861], [0.424, 1.083, 11.192], [2.234, 7.078, 12.975]]}, "structure_after_r2SCAN": {"cell_angstrom": [10.5, 10.5, 28.0], "elements": "O O Si O Si O Si O O O O Si O Si O O Si O O O O O O Si O O O O Si O O O Si Si Si O O Si O O Si O Si O O Si Si O O Si O Si Si O Si Si O O O O O O O O O O O Si O O Si Si O O Hf Hf O O O Hf Hf O O O O Hf Hf O Hf O Hf Hf O O O O O O O Hf Hf O O O O O O O O O Hf Hf O O O Hf Hf O O Hf O Hf O O O O Hf O Hf Hf O Hf Hf O O O O O Hf O Hf O O O Li O Li O Li Li Li O O Li Li Li", "tags": "000011001110110101010000001100001000010110110011101011110100011001001010111221221112122122212111212211112111122112121222212221112221122212121221111111111111", "positions_angstrom": [[2.664, 7.051, 7.707], [5.564, 3.476, 8.179], [6.219, 0.589, 7.208], [2.446, 10.055, 9.118], [4.306, 4.816, 12.482], [6.216, 0.69, 10.632], [6.163, 3.412, 6.678], [1.375, 8.033, 5.674], [8.042, 9.658, 11.339], [5.579, 8.598, 11.143], [0.577, 6.251, 12.091], [8.824, 4.387, 7.496], [4.15, 6.428, 12.33], [7.212, 4.639, 11.278], [7.292, 1.156, 8.321], [3.196, 4.028, 11.508], [5.41, 6.345, 6.185], [3.868, 7.217, 9.97], [6.736, 7.254, 5.875], [10.414, 10.302, 10.08], [0.376, 8.959, 7.926], [8.032, 5.595, 8.176], [9.531, 3.603, 8.736], [0.558, 3.048, 8.758], [3.46, 4.846, 8.757], [6.916, 9.828, 6.474], [0.903, 3.675, 12.892], [7.498, 3.215, 10.422], [0.179, 8.973, 6.327], [4.008, 6.889, 5.49], [3.392, 2.081, 8.779], [5.607, 4.732, 5.861], [1.897, 3.068, 11.759], [7.649, 8.38, 6.666], [3.836, 6.4, 8.634], [9.908, 4.815, 6.356], [5.872, 1.86, 6.212], [9.208, 9.819, 12.499], [5.21, 6.528, 7.783], [1.189, 7.987, 10.166], [6.913, 9.435, 14.342], [7.77, 8.082, 8.276], [4.153, 7.828, 11.446], [9.267, 7.106, 10.194], [9.162, 8.438, 6.028], [3.307, 0.58, 8.156], [7.976, 6.75, 9.294], [9.827, 0.78, 12.712], [1.981, 1.558, 12.331], [0.934, 4.253, 6.25], [3.86, 4.459, 13.959], [4.21, 3.451, 9.042], [6.484, 2.078, 9.85], [4.682, 9.071, 16.705], [0.985, 9.383, 9.356], [6.426, 9.897, 11.555], [0.987, 2.714, 5.628], [5.066, 2.828, 10.292], [1.383, 4.032, 7.779], [1.86, 5.415, 5.617], [4.829, 0.07, 7.904], [1.087, 2.951, 10.291], [8.508, 9.34, 13.897], [2.594, 0.757, 6.701], [7.766, 3.491, 6.697], [6.145, 10.187, 13.104], [0.278, 0.039, 5.821], [2.464, 6.873, 6.087], [3.072, 8.686, 12.215], [0.528, 1.597, 8.01], [0.046, 7.443, 11.157], [1.073, 1.298, 6.48], [1.82, 4.752, 17.429], [8.963, 6.413, 14.664], [8.778, 8.628, 18.341], [2.238, 8.731, 22.045], [0.768, 8.734, 20.651], [1.99, 2.619, 15.289], [8.738, 8.742, 20.444], [2.24, 1.729, 22.044], [0.478, 10.314, 16.764], [4.629, 7.048, 18.796], [9.987, 10.312, 18.581], [1.092, 10.482, 22.465], [10.227, 8.433, 16.564], [2.239, 5.227, 22.042], [10.156, 3.48, 20.929], [9.677, 4.69, 17.146], [7.492, 5.233, 22.029], [3.537, 6.98, 22.414], [4.902, 6.982, 20.939], [0.43, 6.327, 17.169], [3.536, 10.48, 22.42], [6.9, 10.456, 15.537], [4.63, 1.738, 16.615], [6.423, 7.91, 14.541], [8.739, 1.732, 20.447], [4.619, 10.451, 18.875], [0.771, 5.23, 20.646], [4.9, 10.481, 20.941], [7.252, 6.436, 15.601], [1.094, 5.779, 14.985], [7.337, 9.987, 18.319], [7.022, 4.411, 15.901], [3.484, 8.735, 20.459], [8.499, 4.889, 12.189], [2.233, 7.193, 17.778], [4.736, 3.748, 18.783], [7.286, 2.286, 17.467], [6.014, 8.733, 20.645], [4.903, 3.481, 20.938], [10.001, 5.123, 13.483], [7.71, 7.327, 17.184], [6.016, 1.73, 20.652], [6.95, 5.989, 10.332], [10.157, 6.982, 20.927], [3.518, 8.775, 18.249], [8.789, 6.985, 22.397], [6.346, 10.48, 22.463], [7.491, 8.733, 22.03], [8.742, 5.234, 20.444], [2.545, 4.46, 15.471], [1.092, 3.482, 22.465], [8.787, 10.484, 22.407], [3.488, 1.728, 20.458], [2.248, 10.367, 17.563], [0.466, 1.831, 14.208], [10.066, 7.032, 18.807], [7.494, 1.73, 22.034], [10.154, 10.484, 20.932], [3.536, 3.477, 22.414], [5.833, 0.089, 17.209], [8.76, 3.228, 16.347], [6.016, 5.233, 20.644], [6.347, 3.485, 22.46], [1.094, 6.979, 22.46], [4.282, 4.935, 16.542], [8.787, 3.483, 22.4], [5.598, 3.362, 17.065], [3.488, 5.228, 20.458], [3.492, 5.474, 18.376], [0.77, 1.733, 20.65], [6.348, 6.984, 22.458], [9.988, 1.528, 16.142], [2.389, 10.235, 12.964], [10.25, 8.598, 12.288], [8.213, 1.102, 18.752], [5.859, 4.476, 12.168], [8.669, 10.233, 9.443], [3.287, 1.286, 18.639], [9.759, 8.145, 14.724], [1.246, 0.052, 14.815], [9.48, 3.393, 14.467], [2.994, 1.015, 15.85], [0.435, 1.091, 11.192], [2.229, 7.093, 13.01]]}, "run_times": ["melt and quench of 2 cells with the learned potential PET-MAD, 64 runs (156 atoms): 1,979 to 5,468 s each on 4 vCPUs (AMD EPYC, Intel Xeon).", "r²SCAN relaxation, 126 runs (156 atoms): 79 to 797 s each on 16 vCPUs (AMD EPYC, Intel Xeon).", "HSE06 single point, 4 runs (156 atoms): 360 to 636 s each on 16 vCPUs (AMD EPYC, Intel Xeon)."]}